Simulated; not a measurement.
{"guest": "Al", "face": "θ-CuAl₂(001)", "about": "Al in place of Cu, from the face inwards. That bears on whether it gathers at the face of a growing film of CuAl2, or is buried in it. The face was cut from the crystal with a = 6.04, c = 4.87 Å, with Al outermost.", "method": "Plane-wave PAW DFT in VASP 6.6.1, with its usual datasets at 450 eV. rev-vdW-DF2 made the structures, from the proposals of the learned potential PET-MAD. RPBE, BEEF-vdW and r²SCAN+rVV10 are single points on those, with all lengths scaled to each one's own lattice. The face is an ideal one, in a small cell with no other defect, and energies are electronic unless they say otherwise. The slab is Al48Cu20, 11.9 Å thick with its lowest 24 atoms held, in a cell of 0.73 nm² by 25.7 Å. Its k-mesh is 3×3 for structures and 4×4 shifted for energies, which are extrapolated from a Gaussian smearing of 0.2 eV, and have a dipole correction. The slab's runs have no spin, and each state was tested for a magnet from one start in rev-vdW-DF2. Against rev-vdW-DF2's, lengths are +1.1% in RPBE, +0.4% in BEEF-vdW, -1.1% in r²SCAN+rVV10. The guest is counted from solid Al, and the atom that it replaces from solid Cu, which needn't be in equilibrium with this compound.", "search": "One Cu atom was replaced in each of 2 of its planes. At each site, PET-MAD relaxed 32 starts up to 1.5 Å off the site, and DFT the lowest one or two that stayed within 2.4 Å of it and left the other atoms on theirs. Any structure in which whole planes of the film had slid was set aside, even if lower, since these values are for the unfaulted film. The guest may be lower between the atoms, on top of the face, or where a neighbour has filled the site, none of which is sought here, and nor is any barrier.", "known_errors": ["Our check against measurements, mostly quoted ones, had only lone atoms in pure metals, with no halogen and only two on a lattice site. It added the interstitials' zero-point energies. For the deepest H's energy against the enthalpy of solution in the bulk, in 14 cases (H), rev-vdW-DF2 was off by a mean 0.11 eV (24% of their mean size), and by 21% in the changes between them, which met our mark. The first figure is 42% in RPBE, 52% in BEEF-vdW and 23% in r²SCAN+rVV10. For the face's state against the deepest, beside the enthalpy of segregation, in 15 cases (C, S, Si and H), rev-vdW-DF2 was off by a mean 0.29 eV (23% of their mean size), and by 56% in the changes between them, which missed our mark. The first figure is 25% in RPBE, 25% in BEEF-vdW and 30% in r²SCAN+rVV10. Those on a lattice site were off by 0.70 eV (50%) and 0.75 eV (79%), against measurements that we had marked beforehand as weak.", "In random samples, the differences between a case's states and tops moved by a mean 0.01 eV (1% of their mean size) and at most 0.10 eV, in 174 cases, with two more k-points each way in rev-vdW-DF2. Lone atoms' formation energies then moved by a mean 0.01 eV (1% of their mean size) and at most 0.14 eV, in 171 cases. The Bader charges' grid wasn't tested.", "Our DFT code, a second code with its own datasets, differed on the energies between states and tops by a mean 0.02 eV (1% of their mean size) and at most 0.14 eV, in 122 cases, and in r²SCAN+rVV10 by a mean 0.02 eV (1% of their mean size) and at most 0.15 eV, in 122 cases. It didn't repeat the formation energies.", "On lattice sites, a larger slab moved those differences in rev-vdW-DF2 by a mean 0.11 eV (13% of their mean size) and at most 0.53 eV, in 18 cases, and the formation energies by a mean 0.09 eV (5% of their mean size) and at most 0.59 eV, in 20 cases.", "Between the atoms, a larger slab moved those differences in rev-vdW-DF2 by a mean 0.08 eV (4% of their mean size) and at most 0.37 eV, in 9 cases, and the formation energies by a mean 0.05 eV (4% of their mean size) and at most 0.20 eV, in 9 cases.", "With three times the starts, on the same potential, 1 of 119 states and 1 of 15 tops were new or over 0.05 eV lower."], "sites": [{"site_under_the_outermost_atoms_Å": 1.0, "the_guest_lies": "in the site", "formation_energy_eV": {"rev-vdW-DF2": 0.69, "RPBE": 0.66, "BEEF-vdW": 0.65, "r²SCAN+rVV10": 0.8, "range": "0.15 eV, 21% of their mean size", "signs": "agree"}, "energy_over_that_at_3.5_Å_eV": {"rev-vdW-DF2": -0.18, "RPBE": -0.17, "BEEF-vdW": -0.16, "r²SCAN+rVV10": -0.2, "range": "0.04 eV, 23% of their mean size", "signs": "agree"}, "in_rev-vdW-DF2": {"move_off_the_site_Å": 0.34, "height_over_the_clean_face's_outermost_atoms_Å": -0.64, "nearest_neighbours_Å": {"Al": [2.63, 2.63, 2.63, 2.63, 2.83, 2.83, 2.83, 2.83], "Cu": [2.63]}, "bader_charge_e": 0.01, "largest_move_of_a_film_atom_Å": 0.28, "it_and_its_neighbours_Å": "Al 0.00 0.00 -0.64; Al -2.33 -1.01 0.05; Al 2.33 1.01 0.05; Al 1.02 -2.32 0.05; Al -1.02 2.33 0.05; Cu 0.00 0.00 -3.27; Al -0.79 -2.19 -2.24; Al 0.80 2.19 -2.24; Al -2.19 0.80 -2.24; Al 2.19 -0.80 -2.24"}}, {"site_under_the_outermost_atoms_Å": 3.5, "the_guest_lies": "in the site", "formation_energy_eV": {"rev-vdW-DF2": 0.87, "RPBE": 0.83, "BEEF-vdW": 0.81, "r²SCAN+rVV10": 1.0, "range": "0.19 eV, 22% of their mean size", "signs": "agree"}, "in_rev-vdW-DF2": {"move_off_the_site_Å": 0.05, "height_over_the_clean_face's_outermost_atoms_Å": -3.42, "nearest_neighbours_Å": {"Cu": [2.41, 2.46], "Al": [2.67, 2.67, 2.67, 2.67, 2.7, 2.7, 2.7, 2.7]}, "bader_charge_e": 0.03, "largest_move_of_a_film_atom_Å": 0.14, "it_and_its_neighbours_Å": "Al 0.00 0.00 -3.42; Cu 0.00 0.00 -5.83; Cu 0.00 0.00 -0.95; Al -2.23 -0.83 -2.20; Al -0.82 2.23 -2.20; Al 2.23 0.82 -2.20; Al 0.82 -2.23 -2.20; Al -0.84 -2.21 -4.73; Al 2.21 -0.83 -4.73; Al 0.83 2.21 -4.73; Al -2.21 0.83 -4.73"}}], "doubts": ["Some of these results are doubtful; see the notes after them."], "notes_on_the_results": {"doubts": ["The state at 1.0 Å may be a magnet, as its test with spin gave no usable energy."]}, "run_times": ["rev-vdW-DF2 single points on a crystal at several volumes in VASP, 3 runs (1 to 6 atoms): 364 to 532 s each on 16 vCPUs (AMD EPYC).", "RPBE single points on a crystal at several volumes in VASP, 3 runs (1 to 6 atoms): 19 to 125 s each on 16 vCPUs (AMD EPYC).", "BEEF-vdW single points on a crystal at several volumes in VASP, 3 runs (1 to 6 atoms): 333 to 625 s each on 16 vCPUs (AMD EPYC).", "r²SCAN+rVV10 single points on a crystal at several volumes in VASP, 3 runs (1 to 6 atoms): 81 to 693 s each on 16 vCPUs (AMD EPYC).", "a search with the learned potential PET-MAD, 3 runs (68 atoms): 64 to 72 s each on 16 vCPUs (AMD EPYC).", "rev-vdW-DF2 relaxation of a slab in VASP, with the learned potential PET-MAD choosing the steps, 5 runs (68 atoms): 619 to 983 s each on 16 vCPUs (AMD EPYC, Intel Xeon).", "rev-vdW-DF2 single point on a slab in VASP, with Bader's charges by critic2, 3 runs (68 atoms): 405 to 444 s each on 16 vCPUs (AMD EPYC, Intel Xeon).", "RPBE, BEEF-vdW and r²SCAN+rVV10 single points on a slab in VASP, 3 runs (68 atoms): 2,288 to 4,502 s each on 16 vCPUs (AMD EPYC, Intel Xeon).", "rev-vdW-DF2 test for spin in VASP, 3 runs (68 atoms): 994 to 5,215 s each on 16 vCPUs (AMD EPYC, Intel Xeon)."]}